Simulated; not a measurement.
{"material": "amorphous Hf₀.₅Si₀.₅O₁.₂₂N₀.₅₂ on 4H-SiC", "family": "amorphous insulators on GaN and silicon carbide", "design": {"channel": "4H-SiC", "host": "Si", "guest": "Hf", "share": 0.5, "nitrogen": 0.3}, "what": "band alignment of amorphous Hf₀.₅Si₀.₅O₁.₂₂N₀.₅₂ on 4H-SiC(0001)", "method": "The line-up is the mean of 10 stacks in r²SCAN, and the insulator's edges are the median of 6 vibrating cells in dielectric-dependent PBE0. All were quenched with the learned potential PET-MAD. The channel's edges are HSE06's, with spin–orbit coupling. The code is our DFT code, but for the channel's lattice and spin–orbit shift and the permittivity, which are VASP's. The interfaces are abrupt, with no interlayer. A stack has a gap if r²SCAN gives it over 0.3 eV at its one k-point. The others are averaged in, and the barriers are unsound if they are the majority. The optical permittivity is from r²SCAN in VASP.", "check_against_measurements": {"summary": "Barriers for holes were compared with 18 photoemission values from three groups, mostly of simple oxides on GaN. A change of insulator within one group's values was 0.63 eV off, against 1.03 eV for predicting no change, but among the metal oxides alone it was hardly better than predicting no change. Barriers for electrons failed the same check (1.6 eV off, no better than no change), and oxynitrides, the interface's own dipole and the other properties are unchecked.", "properties": {"barrier for holes": {"bar": "missed, with an error in a change of 0.63 eV, where 0.5 was allowed and predicting no change gives 1.03", "least_change_taken_as_resolved": "0.65 eV"}}, "failed": {"barrier for electrons": "an error in a change of 1.63 eV, against a bar of 0.50 and 1.60 for predicting no change"}}, "known_limit": "Against 12 measured cases on GaN and SiC, ten of this method's conduction edges were within about 0.8 eV, as often high as low. MgO's was about 3 eV too low, and that of an oxide of Al and Ti 1.5 eV too high. So a change in the barrier for electrons between insulators was no better than predicting none.", "caveats": ["By our own rule, a cell is partly crystallised if its cations' strongest Bragg peak is over half a perfect crystal's. Glassy ones have 0.15 to 0.4 of it, and some lie between.", "The hybrid's gaps of these glasses can miss those of real films by about 2 eV either way. Silica's is 9.9 eV against a measured 8.9 (Afanas'ev and Stesmans, 2000), and MgO's barriers on GaN are 2.3 eV for holes and 0.1 for electrons, against a measured 1.2 and 2.8 (Supardan and colleagues, 2019)."], "against_photoemission": "This very pair wasn't compared. In the check's Al₂Hf₂O₇ on 4H-SiC, the insulator's conduction edge over the channel's valence edge is 0.24 eV below one group's measured value, and the barrier for holes is 1.01 eV above one group's measured value. In the check's HfO₂ on 4H-SiC, the insulator's conduction edge over the channel's valence edge is 0.23 eV above one group's measured value, and the barrier for holes is 0.57 eV above one group's measured value. In the check's SiO₂ on 4H-SiC, the insulator's conduction edge over the channel's valence edge is 0.13 eV above one group's measured value, and the barrier for holes is 0.88 eV above one group's measured value. Nitrogen moves the valence edge, and this design may miss by another amount.", "percent_of_stacks_with_a_gap": 100.0, "channel_gap_ev": 3.137, "values": {"electron_barrier_ev": 1.003, "hole_barrier_ev": 1.347, "insulator_gap_ev": 5.487, "density_g_cm3": 6.018, "optical_permittivity": 3.731}, "standard_errors_of_sampling": {"electron_barrier_ev": 0.171, "hole_barrier_ev": 0.137, "insulator_gap_ev": 0.168, "density_g_cm3": 0.097, "optical_permittivity": 0.058}, "partly_crystallised_but_counted_with_the_rest": {"stacks": "0 of 10", "cells_of_the_glass": "0 of 6"}, "definitions": "The barrier for holes is the channel's valence edge less the insulator's, and that for electrons is the insulator's conduction edge less the channel's. By our own rule, the glass's valence edge passes over one filled level for every 20 anions, which in oxides usually puts it 0.2 to 0.7 eV under the highest, and with nitrogen can put it further. Its conduction edge passes over up to as many empty levels that are spread over fewer than ten atoms.", "run_times": ["r²SCAN and HSE06 on the channel's crystal in our DFT code (8 atoms): 8 s on 16 vCPUs (Intel Xeon).", "melt, quench and vibrations of the glass with PET-MAD, 6 runs (115 atoms): 854 to 1,051 s each on 4 vCPUs (Intel Xeon).", "r²SCAN relaxation of the glass in our DFT code, 6 runs (115 atoms): 236 to 653 s each on 16 vCPUs (AMD EPYC, Intel Xeon).", "levels of the glass in our DFT code, once with HSE06 and twice with dielectric-dependent PBE0, 6 runs (115 atoms): 371 to 862 s each on 16 vCPUs (AMD EPYC, Intel Xeon).", "melt and quench of the insulator on the channel with PET-MAD, 10 runs (288 atoms): 654 to 2,501 s each on 16 vCPUs (AMD EPYC, Intel Xeon).", "r²SCAN relaxation of the stack in our DFT code, 10 runs (384 atoms): 278 to 781 s each on 16 vCPUs (AMD EPYC, Intel Xeon)."]}